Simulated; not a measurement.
{"formula": "CsAuCl3", "space_group": "I4/mmm", "property": "an insulator's band gap by Slater's half-occupation idea, a semilocal stand-in for GW", "method": {"name": "the DFT-1/2 method, starting from the crystal as relaxed in r²SCAN+rVV10", "program": "VASP 6.6.1; Quantum ESPRESSO 7.5 for the free atoms' tabulated potentials", "run_in": "PBEsol-1/2", "in_general": "Ferreira, Marques and Teles's method (2008) adds to PBEsol the change in an atom's potential on losing half an electron, cut off to give the widest gap. It is self-consistent, without spin–orbit coupling. Quantum ESPRESSO's atomic code gives that change in the potential, and VASP the levels. Our own scripts trim the change, add it to the PAW data, choose the shells and radii, and find the band edges.", "caveats": ["Its base functional and its rule for d shells were kept here partly because the alternatives overshot measured gaps further, and this crystal may have been among those compared."]}, "notes": ["In plain PBEsol, the valence top's projection on the atoms' orbitals is 46% Au d and 37% Cl p. Half an electron was taken from each of Au 5d and Cl 3p."], "caution": "Some of these results are doubtful; see the notes after them.", "structure": {"cell": {"a": 7.342, "c": 10.799}, "sites": [["Cs", "4d", 0, 0.5, 0.25], ["Au", "2a", 0, 0, 0], ["Au", "2b", 0, 0, 0.5], ["Cl", "4e", 0, 0, 0.2143], ["Cl", "8h", 0.2744, 0.2744, 0]], "relaxed_in": "r²SCAN+rVV10", "starting_structure": "a measured one from the Crystallography Open Database"}, "values": {"band_gap_in_PBEsol-1/2_in_eV": 0.96, "excess_of_the_least_direct_gap_over_the_band_gap_in_PBEsol-1/2_in_eV": 0.02}, "notes_on_the_results": {"notes": ["Band gap in PBEsol-1/2, by VASP, on the structure that r²SCAN+rVV10 gave: 0.96 eV, indirect, from a point near k = (0.44, 0, 0) to a point near k = (0.49, 0, 0). At their nearest, the two edges' k-points lie 0.05 Å⁻¹ apart. The least direct gap is 0.98 eV, at a point near k = (0.47, 0, 0). Here k is in the reciprocal axes of the conventional cell.", "The radii were scanned on a coarser k-mesh, where plain PBEsol gives a gap of 0.43 eV. With Au 5d's potential cut off at 1.71, 2.01 and 2.35 Å, the gap is 0.85, 0.94 and 0.79 eV, against 0.44 without it, so 1.96 Å was taken, at the peak of a curve through those. With Cl 3p's potential cut off at 0.49 and 0.57 Å, the gap is 0.94 and 0.93 eV, against 0.93 without it, so 0.49 Å was taken, though that is the least radius that was tried.", "With the correction, the projection is 53% Cl p and 29% Au d at the valence top, and 60% Cl p and 33% Au d at the conduction bottom. Both edges have much Cl p in them. The correction lowers all of a shell's orbitals alike, so the method is unreliable for such a gap.", "Band gap in r²SCAN+rVV10 itself, by our DFT code in the ground state: 0.55 eV, indirect, from a point near k = (0.4, 0, 0) to a point near k = (0.5, 0, 0)."], "on_the_method": {"caveats": ["With the correction, the projection is 53% Cl p and 29% Au d at the valence top, and 60% Cl p and 33% Au d at the conduction bottom. Both edges have much Cl p in them. The correction lowers all of a shell's orbitals alike, so the method is unreliable for such a gap."]}}, "run_times": {"this_calculation": ["VASP, PBEsol-1/2 ground state and band-edge search, with the coarser runs that choose the correction (10 atoms, 75 k-points): 5.8 min on 16 vCPUs (AMD EPYC)."]}}